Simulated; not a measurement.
{"formula": "FeNi5Ir2", "space_group": "Pbam", "property": "electric field gradients and quadrupole couplings", "method": {"name": "r²SCAN", "program": "our DFT code", "known_error": "These runs use our DFT code's usual PAW data, as the ground state did."}, "notes": ["The gradients are for atoms at rest. Vzz is the tensor's principal value of largest size. A coupling is the size of eQVzz/h, for the isotope's tabulated quadrupole moment Q (Stone, IAEA, INDC(NDS)-0833, 2021). A site's number counts its element's sites in the structure's order.", "Spin–orbit coupling is left out, which can move the gradients at and beside Ir. In our tests it moved some heavy elements' by next to nothing, and Bi's in Bi₂Se₃ by over half.", "The gradients are those of the magnetic state, whose order, uneven filling of the orbitals or slight distortion can give a site a gradient or an asymmetry that the structure's symmetry forbids. Where it makes a site's atoms differ, the largest is given. An NQR line leaves out the hyperfine field of that order, which would split it.", "The remaining notes are on the crystal's structure and ground state.", "r²SCAN puts the magnetic metals Cr, Fe and Co too low in energy beside many of their compounds, so one that has been made can seem unstable, most of all where that element is among its competing phases.", "r²SCAN can give a metal moments that are too large, or that the real one lacks, and can choose the wrong order."], "caution": "Some of these results are doubtful; see the notes after them.", "values": {"sites": {"Fe": {"Vzz_1e21_V_per_m2": 3.69, "asymmetry": 0.19}, "Ni1": {"Vzz_1e21_V_per_m2": -2.3, "asymmetry": 0.29, "isotope": "61Ni", "quadrupole_coupling_size_MHz": 9.03, "highest_NQR_line_MHz": 4.57}, "Ni2": {"Vzz_1e21_V_per_m2": 2.18, "asymmetry": 0.79, "isotope": "61Ni", "quadrupole_coupling_size_MHz": 8.53, "highest_NQR_line_MHz": 4.68}, "Ni3": {"Vzz_1e21_V_per_m2": -2.32, "asymmetry": 0.22, "isotope": "61Ni", "quadrupole_coupling_size_MHz": 9.09, "highest_NQR_line_MHz": 4.58}, "Ir": {"Vzz_1e21_V_per_m2": -1.13, "asymmetry": 0.81, "Vzz_axis": "at 42° to its shortest bond (to Ni)", "isotope": "191Ir", "quadrupole_coupling_size_MHz": 22.3, "highest_NQR_line_MHz": 12.3}}}, "structure": {"cell": {"a": 5.128, "b": 10.284, "c": 3.58}, "sites": [["Fe", "2a", 0, 0, 0], ["Ni", "2c", 0, 0.5, 0], ["Ni", "4g", 0.0095, 0.2478, 0], ["Ni", "4h", 0.2425, 0.6256, 0.5], ["Ir", "4h", 0.2461, 0.8741, 0.5]], "relaxed_in": "r²SCAN", "starting_structure": "a calculated one from the Alexandria database"}, "ground_state": {"method": "r²SCAN", "program": "our DFT code", "energy_above_hull_meV_per_atom": 50, "magnetic_order": "ferromagnetic"}, "notes_on_the_results": {"notes": ["At Ir, a coarser mesh of k-points changes the gradient by 8%.", "By Löwdin's projections in our DFT code, Ir's d orbitals hold 8.16 electrons, and dxy + dx²−y² − (dxz + dyz)/2 − dz² is +0.01, with z along the axis of Vzz. These counts move charge from anions to cations, so they compare only between sites with like neighbours, and to about 0.03 electron. A positive imbalance makes Vzz more positive, but uneven p orbitals, which aren't counted, often outweigh it.", "The gradient at Ir is less sure than the known error says.", "The gradient at Ni1, Ni2 and Ni3 is less sure than the known error says. In our repeats of gradients over 0.3 × 10²¹ V/m² that passed our other checks, our DFT code's and VASP's sizes differed by over a quarter at 17 of 48 sites of Ni, against 4% of the sites of most other elements.", "At Fe, Ni1, Ni2 and Ni3, a coarser mesh of k-points may change the gradient by up to a quarter, or by 0.04 × 10²¹ V/m² where it is small.", "Where the asymmetry is near 1, Vzz's sign and axis say little."]}, "run_times": {"this_property": ["Our DFT code, r²SCAN single point with electric field gradients (16 atoms, 1,000 k-points, spin-polarised): 2.8 min on 16 vCPUs (Intel Xeon).", "Our DFT code, r²SCAN single point with electric field gradients on a coarser k-mesh as a check (16 atoms, 448 k-points, spin-polarised): 81 s on 16 vCPUs (Intel Xeon).", "Our DFT code, r²SCAN single point (16 atoms, 448 k-points, spin-polarised): 2.5 min on 16 vCPUs (Intel Xeon).", "Together these used 1.8 vCPU-hours."]}}